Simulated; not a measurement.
{"formula": "Ca3ZnMnO6", "space_group": "R-3c", "property": "effective masses", "method": {"name": "r²SCAN+U without spin–orbit coupling or phonons, as the bare bands' conductivity masses, averaged over each edge's carriers at 300 K", "program": "The DFT code and BoltzTraP2 26.3.1"}, "notes": ["A carrier's mass is the harmonic mean over directions.", "The distance to the next band is the least at one k-point, among the states within 0.1 eV of the edge.", "The moments are held in their order, which a real crystal may have lost at 300 K. Another order, even of nearly the same energy, can halve or double a heavy mass.", "These masses can depend strongly on the U, and with the same U two codes differed by a quarter in one of our tests. Real carriers in such a crystal may hop as small polarons, which are left out.", "Coordinates of k are in the reciprocal axes of the conventional cell.", "The remaining notes are on the crystal's structure and ground state.", "In our tests on oxides, the gap in r²SCAN with a U missed measured ones by 0.5 eV on average, and was about as often too wide as too narrow.", "r²SCAN+U can choose the wrong magnetic order, or give one to a crystal that really has none."], "caution": "Some of these results are doubtful; see the notes after them.", "structure": {"cell": {"a": 9.116, "c": 10.588}, "sites": [["Ca", "18e", 0.3624, 0, 0.25], ["Zn", "6a", 0, 0, 0.25], ["Mn", "6b", 0, 0, 0], ["O", "36f", 0.0248, 0.1787, 0.3924]], "relaxed_in": "r²SCAN+U (U = 1.7 eV on Mn)", "starting_structure": "a calculated one from the Materials Project"}, "values": {"electron_mass_mₑ": 5.1, "electron_masses_by_direction_mₑ": {"in the ab plane": 4.9, "along c": 5.5}, "electron_density_of_states_mass_mₑ": 9.7, "effective_density_of_conduction_states_at_300_K_per_cm3": 7.6e+20, "conduction_bottom_at": "Γ", "distance_to_the_next_conduction_band_of_its_spin_eV": 0.0, "hole_mass_mₑ": 3.9, "hole_masses_by_direction_mₑ": {"in the ab plane": 6.4, "along c": 2.2}, "hole_density_of_states_mass_mₑ": 11, "effective_density_of_valence_states_at_300_K_per_cm3": 9.1e+20, "valence_top_at": "near k = (0.06, 0.05, 0.84)", "distance_to_the_next_valence_band_of_its_spin_eV": 0.0}, "ground_state": {"method": "r²SCAN+U", "program": "dft", "energy_above_hull_meV_per_atom": 0, "magnetic_order": "antiferromagnetic"}, "notes_on_the_results": {"notes": ["Two bands of one spin meet at the conduction bottom."], "on_the_method": {"known_error": "We have no test on magnets or on bands as narrow as its electrons' and holes', whose masses depend strongly on the functional and the U, and whose real carriers often hop as small polarons."}}, "run_times": {"this_property": ["r²SCAN+U single point with band energies, 6 runs (22 atoms, 175 k-points, spin-polarised): from 16 s (bands at 46 k-points) to 87 s (bands at 320 k-points) on 16 vCPUs, summing to 5.2 min.", "BoltzTraP2, band interpolation and Boltzmann transport (22 atoms, 18 bands, 558 irreducible k-points): 9 s on 4 vCPUs (AMD EPYC).", "Together these used 84 vCPU-minutes."]}}